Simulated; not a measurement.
{"formula": "Sr3Pt2Sb3", "space_group": "Cmcm", "property": "plasma frequency and Fermi velocity", "method": {"name": "r²SCAN+rVV10", "program": "The DFT code and BoltzTraP2 26.3.1", "known_error": "In our tests on 28 metals, its plasma frequencies missed the measured ones by 13% in the median and were mostly too high, most of all in the magnets Fe and FeSn, at 1.7 and 2.6 times the measured."}, "notes": ["BoltzTraP2 interpolated the bands from 620 irreducible k-points. The sums over the Fermi surface are at 300 K, without spin–orbit coupling. The plasma frequency is Drude's, unscreened. All electrons are taken to have one mean free path λ, which isn't calculated. Correlations that make electrons heavier are left out."], "values": {"plasma_frequency_eV": 2.71, "rms_fermi_velocity_1e5_m_per_s": 5.25, "resistivity_times_mean_free_path_1e-16_ohm_m2": 37.0, "lowest_plasma_frequency_eV": 2.2, "highest_plasma_frequency_eV": 3.38, "resistivity_times_mean_free_path_along_best_axis_1e-16_ohm_m2": 25.5, "resistivity_times_mean_free_path_along_worst_axis_1e-16_ohm_m2": 55.3}, "structure": {"cell": {"a": 4.702, "b": 11.443, "c": 15.728}, "sites": [["Sr", "4c", 0, 0.1287, 0.25], ["Sr", "8f", 0, 0.4132, 0.1104], ["Pt", "8f", 0, 0.3022, 0.6], ["Sb", "4c", 0, 0.8268, 0.25], ["Sb", "8f", 0, 0.1314, 0.0332]], "relaxed_in": "r²SCAN+rVV10", "starting_structure": "a calculated one from the Alexandria database"}, "ground_state": {"method": "r²SCAN+rVV10", "program": "dft", "energy_above_hull_meV_per_atom": 30, "magnetic_order": "none"}, "notes_on_the_results": {"notes": ["The plasma frequency is 3.38 eV along a, 2.39 along c and 2.20 along b, with a root mean square of 2.71. On their own k-mesh, these sums have 0.27 states per eV and atom at the Fermi level.", "The resistivity times λ is 25.5 × 10⁻¹⁶ Ω m² along a, 42.1 along c and 55.3 along b, with a harmonic mean of 37.0."]}, "run_times": {"this_property": ["r²SCAN+rVV10 single point with band energies, 7 runs (16 atoms, 120 k-points): from 31 s (bands at 96 k-points) to 92 s (bands at 320 k-points) on 16 vCPUs, summing to 6.2 min.", "BoltzTraP2, band interpolation and Boltzmann transport, 4 runs (16 atoms, 7 bands): from 3 s (42 irreducible k-points) to 4 s (620 irreducible k-points) on 4 vCPUs (AMD EPYC), summing to 13 s.", "Together these used 1.7 vCPU-hours."]}}